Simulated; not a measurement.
{"formula": "CaNi2Al8", "space_group": "Pbam", "property": "orbital make-up of the electronic states", "method": {"name": "r²SCAN, with Löwdin's projections of the states", "program": "our DFT code", "known_error": "In our tests on 61 crystals, our DFT code and VASP agreed within 0.05 eV on a centre and 1 point on a share nine times in ten, but another choice of orbitals often changes a share by 10 to 60% of itself, and typically moves a centre by 0.1 eV, or by 0.3 for an early metal's d and 0.7 for a metal's p."}, "notes": ["Our DFT code projects the states on free atoms' orbitals, made orthogonal by Löwdin's method, and our own script averages over energy, so counts and shares are approximate.", "A shell's centre is the mean energy of the middle 80% of its filled states, over all its element's atoms, and its marks are the means around their 10% and 90% points. Its count includes its share of the bonds, so a formally empty shell has one too.", "Energies are from the Fermi level, and states are counted down to −12 eV, or −17 for Al 3p. A shell may have gaps between its marks, so its centre is a mean and needn't be a level. Weight in a distant band can pull a mark far out, and the centre too.", "Densities of states are of both spins, and are converged to about 5%, except beside narrow peaks and in dips. Those at the Fermi level are averaged over about 0.1 eV, so beside a steep edge they take in its tail.", "The rest of the states lies in shells that aren't named, such as most elements' outer s, or in no orbital, as between the atoms. Most metals' empty p shells aren't projected on, so their neighbours' counts and shares take in part of that weight.", "The empty d shell of Ca is projected on for the shares, and not for the counts.", "The d shell of Ca is wide enough to take in part of the neighbours' states, so its weight at the Fermi level can be too high."], "values": {"filled_shells": {"Ni 3d": {"electrons_per_atom": 8.9, "centre_eV": -3.11, "lower_mark_eV": -4.4, "upper_mark_eV": -1.8}, "Al 3p": {"electrons_per_atom": 2.3, "centre_eV": -4.11, "lower_mark_eV": -8.4, "upper_mark_eV": -1.1}}, "states_at_the_fermi_level_per_eV_per_atom": 0.31, "mean_states_per_eV_per_atom_in_ranges_from_the_fermi_level": {"−1.5 to 0 eV": 0.26, "−0.3 to 0 eV": 0.27, "0 to 0.3 eV": 0.33, "0 to 1.5 eV": 0.4}, "shares_at_the_fermi_level_percent": {"Al 3p": 47, "Ni 3d": 17, "Ca 3d": 9, "the rest": 26}, "states_at_the_fermi_level_per_eV_per_atom_of_its_element": {"Ca 3d": 0.31, "Ni 3d": 0.29, "Al 3p": 0.2}}, "structure": {"cell": {"a": 12.485, "b": 14.393, "c": 3.947}, "sites": [["Ca", "4g", 0.1593, 0.1824, 0], ["Ni", "4g", 0.0354, 0.5939, 0], ["Ni", "4g", 0.1542, 0.9038, 0], ["Al", "2a", 0, 0, 0], ["Al", "2d", 0, 0.5, 0.5], ["Al", "4g", 0.0982, 0.7464, 0], ["Al", "4g", 0.1589, 0.4552, 0], ["Al", "4h", 0.0252, 0.8678, 0.5], ["Al", "4h", 0.0473, 0.3205, 0.5], ["Al", "4h", 0.1614, 0.6195, 0.5], ["Al", "4h", 0.1667, 0.0106, 0.5], ["Al", "4h", 0.2378, 0.8273, 0.5]], "relaxed_in": "r²SCAN", "starting_structure": "a calculated one from the Materials Project"}, "ground_state": {"method": "r²SCAN", "program": "our DFT code", "energy_above_hull_meV_per_atom": 0, "magnetic_order": "none"}, "notes_on_the_results": {"notes": ["Within 1.5 eV of the Fermi level the density of states, per eV and atom and averaged over about 0.1 eV, is highest (0.53) at +1.40 eV. Within 1.5 eV of the Fermi level it is lowest (0.19) at −0.70 eV."]}, "run_times": {"this_property": ["Our DFT code, r²SCAN single point with density of states, 2 runs (44 atoms, 81 k-points, 510-point k-mesh for the density of states): 2.0 to 2.2 min each on 16 vCPUs (AMD EPYC).", "Of these, the runs added for the analysis of the shells (methods run: r²SCAN) used 32 vCPU-minutes.", "Of these, the runs added for the analysis of the Fermi level (methods run: r²SCAN) used 36 vCPU-minutes.", "A calculation may also rest on runs that weren't added for it."]}}